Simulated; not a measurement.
{"formula": "Ag2Cu2O3", "space_group": "I4_1/amd", "property": "electric field gradients and quadrupole couplings", "method": {"name": "r²SCAN", "program": "dft", "known_error": "In our tests on 74 crystals, none a known magnet or with a U, 83 quadrupole couplings lay typically 10% from the measured ones, but small ones can be far off, and in four salts with nearly degenerate d orbitals Fe's Mössbauer splittings were mostly 1.6 to 3 times too large."}, "notes": ["The gradients are for atoms at rest. Vzz is the tensor's principal value of largest size. A coupling is the size of eQVzz/h, for the isotope's tabulated quadrupole moment Q (Stone, IAEA, INDC(NDS)-0833, 2021). A site's number counts its element's sites in the structure's order.", "The remaining notes are on the crystal's structure and ground state.", "r²SCAN binds monovalent Cu in oxides too weakly against divalent Cu and the metal, by about 0.1 eV for each Cu atom in our test against measurement. So it makes Cu₂O unstable against CuO and Cu, though the real one is stable.", "r²SCAN can choose the wrong magnetic order, or give one to a crystal that really has none."], "caution": "Some of these results are doubtful; see the notes after them.", "structure": {"origin_choice": 2, "cell": {"a": 5.871, "c": 10.719}, "sites": [["Ag", "8c", 0, 0, 0], ["Cu", "8d", 0, 0, 0.5], ["O", "4b", 0, 0.25, 0.375], ["O", "8e", 0, 0.25, 0.1372]], "relaxed_in": "r²SCAN", "starting_structure": "a measured one from the Crystallography Open Database"}, "values": {"sites": {"Ag": {"Vzz_1e21_V_per_m2": -19.2, "asymmetry": 0.08}, "Cu": {"Vzz_1e21_V_per_m2": 2.73, "asymmetry": 0.99, "isotope": "63Cu", "quadrupole_coupling_size_MHz": 14.5, "highest_NQR_line_MHz": 8.36}, "O1": {"Vzz_1e21_V_per_m2": 3.1, "asymmetry": 0.05, "isotope": "17O", "quadrupole_coupling_size_MHz": 1.92, "highest_NQR_line_MHz": 0.575}, "O2": {"Vzz_1e21_V_per_m2": 3.04, "asymmetry": 0.08, "isotope": "17O", "quadrupole_coupling_size_MHz": 1.88, "highest_NQR_line_MHz": 0.564}}}, "ground_state": {"method": "r²SCAN", "program": "dft", "energy_above_hull_meV_per_atom": 8, "magnetic_order": "antiferromagnetic"}, "notes_on_the_results": {"notes": ["By Löwdin's projections, Cu's d orbitals hold 9.31 electrons, and dxy + dx²−y² − (dxz + dyz)/2 − dz² is +0.20, with z along the axis of Vzz. These counts move charge from anions to cations, so they compare only between sites with like neighbours, and to about 0.03 electron. A positive imbalance makes Vzz more positive, but uneven p orbitals, which aren't counted, often outweigh it.", "The gradients are those of the magnetic state, whose order, uneven filling of the orbitals or slight distortion can give a site a gradient or an asymmetry that the structure's symmetry forbids. Where it makes a site's atoms differ, the largest is given. Vzz runs from −1.41 to +3.10 at O1 and from +2.40 to +3.04 at O2. An NQR line leaves out the hyperfine field of that order, which would split it.", "Where the asymmetry is near 1, Vzz's sign and axis say little.", "The remaining notes are on the crystal's structure and ground state.", "In its magnetic order, a distortion strains the crystal by up to 0.9% and shifts atoms by up to 0.02 Å, which is averaged out in the structure that is given.", "Without a U, the gap in r²SCAN of a compound with moments on an open d shell can be several times too narrow."]}, "run_times": {"this_property": ["r²SCAN single point with electric field gradients (28 atoms, 128 k-points, spin-polarised): 49 s on 16 vCPUs (Intel Xeon).", "r²SCAN single point (28 atoms, 128 k-points, spin-polarised): 44 s on 16 vCPUs (AMD EPYC).", "Together these used 25 vCPU-minutes."]}}